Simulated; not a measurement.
{"formula": "Y3CuGeS7", "space_group": "P6_3", "property": "point defect", "of": {"defect": "Ge on Y's site"}, "method": {"name": "HSE06 supercell at one k-point, with the atoms held where r²SCAN left them after a search in PBEsol, and corrected for its size", "program": "VASP 6.6.1, with our DFT code for the band gap and the permittivities, and pydefect 0.10.1 for the correction", "known_error": "This sort of defect wasn't checked systematically, but donors' levels deeper than 0.1 eV were 0.3 eV from measured ones on average, and anion vacancies' 0.5 eV; it binds localised holes less deeply than our study in r²SCAN, by up to 2 eV in the widest gaps."}, "notes": ["Charges from +1 to −1 were calculated, in a supercell of 48 atoms whose images lie 9.8 Å apart. There, at one mean-value k-point, away from Γ, VASP relaxed twelve defect structures with PBEsol, and then, with r²SCAN, the best at each charge that the defect held. A relaxation stops, often at its first step in the second functional, once it is predicted to gain under 4 meV more in the first or 8 meV in the second, and that gain is counted. One that runs out of steps may have up to 50 meV left. The size correction (after Kumagai and Oba) uses a static permittivity of 14.6 to 16.4 by axis.", "Only the nearest neighbours are listed, so longer bonds may be left out.", "The remaining notes are on the crystal's structure and ground state.", "r²SCAN puts Cu's and Ag's filled d levels too high, so such a compound's gap is typically 0.6 to 1.1 eV too narrow, and can close."], "caution": "Some of these results are doubtful; see the notes after them.", "values": {"host_band_gap_eV": 2.86, "stable_charges": null, "transition_levels": [{"charges": "0/-1", "above_valence_band_eV": 0.53, "below_conduction_band_eV": 2.33}]}, "structure": {"cell": {"a": 9.844, "c": 5.855}, "sites": [["Y", "6c", 0.1359, 0.3582, 0], ["Cu", "2a", 0, 0, 0.0673], ["Ge", "2b", "1/3", "2/3", 0.4185], ["S", "2b", "1/3", "2/3", 0.7929], ["S", "6c", 0.0987, 0.577, 0.2593], ["S", "6c", 0.1013, 0.2581, 0.5462]], "relaxed_in": "r²SCAN", "starting_structure": "a calculated one from the Materials Project"}, "ground_state": {"method": "r²SCAN", "program": "our DFT code", "energy_above_hull_meV_per_atom": 0, "magnetic_order": "none"}, "notes_on_the_results": {"notes": ["VASP then ran HSE06 on three of the defect's structures and on the perfect cell, with the atoms held. Those are the states that were stable in r²SCAN or might become so, and the hybrid hasn't tested any other charge. The valence-band top is the perfect cell's highest level, moved by r²SCAN's step from its k-point to the true top, and the gap of 2.9 eV is HSE06's by our DFT code.", "The study in r²SCAN has these doubts. A separate search, for the crystal's doping limits, found this defect lower, with a formation energy at the valence-band top of 1.06 eV at a charge of +1. So which charges are stable isn't settled, nor is any level or energy that this undercuts. The hybrid ran only on its structures, so a level beside a charge of +1 isn't settled here either.", "As the Fermi level rises through the gap, the defect's charge seems to go from 0 to −1. (0/−1) lies 0.53 eV above the valence-band top and 2.33 eV below the conduction-band bottom. No positive state was found to be stable in the gap (but no starting structure put a second hole into the first one's distortion).", "Counting from the valence-band top, the study from r²SCAN's energies, in the same gap, has (0/−1) at 0.63 eV. That study's energy at a charge of 0 isn't plain r²SCAN's, whose self-interaction tends to spread a carrier. The trapped hole's energy is taken from its orbital, as calculated in the same structure without that carrier.", "At a charge of 0, with one unpaired electron and 47% of the atoms' spin on one Cu, it has 5 S at 2.53 to 2.84 Å and 1 Cu at 3.21 Å, where Y had 8 S at 2.74 to 3.31 Å and 1 Cu at 3.11 Å (of which 3 S are now 3.27 to 3.81 Å away), and lies 0.6 Å off the site. At a charge of −1, it has 6 S at 2.58 to 3.14 Å and 1 Cu at 3.14 Å, where Y had 8 S at 2.74 to 3.31 Å and 1 Cu at 3.11 Å (of which 2 S are now 3.37 to 3.72 Å away), and lies 0.5 Å off the site.", "With self-interaction taken out, the study in r²SCAN traps a hole 0.63 eV from the valence-band top, at a charge of 0. Methods can differ by half an eV or more on such a carrier, even on one structure.", "At a charge of +1, r²SCAN's own state would be stable. It is left out, since this method can't put a further hole's energy on the same footing as the trapped first one's, so the defect may well turn positive.", "HSE06 often makes so wide a gap too narrow, by a few tenths of an eV or, in the widest, by over 2 eV, so levels may lie further from one edge or both than is given, and one just inside the true gap may be missed."]}, "run_times": {"this_property": ["Our DFT code, r²SCAN single point (24 atoms, 36 k-points): 18 s on 4 vCPUs (AMD EPYC).", "Our DFT code, HSE06 single point with band energies (24 atoms, 36 k-points, bands at 3 k-points): 3.8 min on 16 vCPUs (AMD EPYC).", "Our DFT code, r²SCAN single point with band energies (24 atoms, 45 k-points, bands at 4 k-points): 28 s on 4 vCPUs (AMD EPYC).", "Our DFT code, r²SCAN DFPT Γ-point phonons, permittivity and Born charges with their ground state (24 atoms, 45 k-points, further k-points of its own for the field's response): 2.0 min on 16 vCPUs (AMD EPYC).", "pydefect, finite-size charge corrections, 20 runs: 2 to 4 s each on 4 vCPUs, summing to 48 s.", "Its runs, timed or not, include those on the perfect crystal, and the semilocal search for the defect's structures."]}}